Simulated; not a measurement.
{"formula": "Mg2Sn2As3P", "space_group": "C2", "property": "spontaneous polarisation and its reversal", "method": {"name": "r²SCAN+rVV10, with a search for a non-polar structure from which the Berry phase could be followed, at 0 K", "program": "The DFT code, with our own scripts for that search", "known_error": "The error of these figures isn't known, since our tests against measurement counted no such run."}, "notes": ["Of five far references that were found, DFT was given only the one that a learned potential, PET-OMat, chose after relaxing each itself. No value here is the potential's.", "References were sought only in the crystal's primitive cell. An antipolar order that needs a larger cell wasn't tried, and could lie far lower, even below the crystal.", "The search can miss a real ferroelectric, as in our tests it did NaNO₂, which reverses by turning its groups.", "The values leave out spin–orbit coupling.", "The remaining notes are on the crystal's structure and ground state.", "The gap in r²SCAN+rVV10 is typically 20 to 30% too narrow, by our tests."], "caution": "Some of these results are doubtful; see the notes after them.", "values": {"spontaneous_polarisation_μC_per_cm2": null, "switching_barrier_upper_bound_meV_per_atom": null, "polar_well_depth_upper_bound_meV_per_atom": null, "ideal_switching_field_upper_bound_MV_per_cm": null}, "structure": {"cell": {"a": 13.186, "b": 6.044, "c": 6.004, "beta": 116.86}, "sites": [["Mg", "4c", 0.121, 0, 0.8629], ["Sn", "4c", 0.1242, 0.5105, 0.3777], ["As", "2a", 0, 0.2578, 0], ["As", "4c", 0.2502, 0.2579, 0.7533], ["P", "2b", 0, 0.7493, 0.5]], "relaxed_in": "r²SCAN+rVV10", "starting_structure": "a calculated one from the Open Quantum Materials Database"}, "ground_state": {"method": "r²SCAN+rVV10", "program": "dft", "energy_above_hull_meV_per_atom": 2, "magnetic_order": "none"}, "notes_on_the_results": {"notes": ["This run failed a check, so its figures are only in these notes, as calculated, and aren't given as values. The non-polar structure that was found is so distant that, without a firm path to it, it says little of the polar well.", "No polarisation or barrier is given. The reference is a non-polar structure halfway to the reversed crystal, but it has no gap, or one under 0.15 eV, in r²SCAN+rVV10 (whose gaps are usually too narrow). Each atom is taken straight to a nearby place of its kind in the reversed copy, so routes on which a group turns far, and most on which layers slide, aren't tried.", "Relaxed with its symmetry held, the reference has space group C2/m, and came out 323 meV per atom above the crystal.", "With its own axes and origin, it has a = 10.27 Å, b = 7.228 Å, c = 7.246 Å and beta = 134.49°, with Mg at 4i (0.2009, 0, 0.8903), Sn at 4i (0.3262, 0, 0.5103), As at 2a (0, 0, 0), As at 4h (0, 0.2396, 0.5) and P at 2b (0, 0.5, 0).", "The reference lies so high that it says little of how firmly the crystal is polar, and no depth is given for the polar well.", "The search found only far references, which take a large shear, or a shift of over 1.2 Å for some atom or 0.56 Å as a root mean square. A real crystal may well not switch by so long a route."]}, "run_times": {"this_property": ["The learned potential PET-OMat, screening of polarisation-switching paths (8 atoms, 5 paths): 21 s on 4 vCPUs (AMD EPYC).", "r²SCAN+rVV10 relaxation, 3 runs (8 atoms): from 26 s (48 k-points, 13 steps) to 37 s (6×6×6 k-mesh, 8 steps) on 16 vCPUs (Intel Xeon), summing to 89 s.", "r²SCAN+rVV10 single point (8 atoms, 500 k-points): 15 s on 16 vCPUs (Intel Xeon).", "Together these used 29 vCPU-minutes."]}}